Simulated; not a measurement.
{"conductor": "Cu (fcc)", "grain_boundary": "asymmetric 52.2° boundary (3 -4 0)/(2 -11 10) (Σ75)", "guest": "F", "series": ["F at the asymmetric 52.2° boundary (3 -4 0)/(2 -11 10) (Σ75) of Cu (fcc)", "8.34 guests per nm² at the asymmetric 52.2° boundary (3 -4 0)/(2 -11 10) (Σ75) of Cu (fcc)"], "method_of_the_energies": "Plane-wave PAW DFT in our DFT code, at 0 K, without vibrations or spin–orbit coupling. The periodic cell has 263 atoms, and two boundaries about 16 Å apart, which an inversion makes alike. r²SCAN relaxed its atoms (to 0.015 eV/Å, on a coarser mesh, and without the program's test for saddles) and its third vector. The energies are single points on a mesh of 20 k-points in the whole zone, in a single layer along the normal, with a Gaussian smearing of 0.15 eV extrapolated to none, and with the search for lower electronic states on. Those in PBEsol and RPBE are on r²SCAN's structures, scaled evenly to each method's own bulk volume. The plane waves fade out smoothly around 570 eV in r²SCAN, 510 eV in PBEsol and 510 eV in RPBE. The segregation energy is the mean cost of moving a guest to the boundary from the perfect crystal, so a negative one favours the boundary. In the perfect crystal the guest has the lowest of 3 forms that r²SCAN relaxed, in holes that a learned potential proposed or in an atom's place. That cell is fixed, and has 144 sites and 78 k-points. Any of the host's atoms that are gained or lost count at the bulk's energy. The clean boundary has the same cutoffs and k-points.", "method_of_the_resistance": "Landauer transmission at zero bias between two semi-infinite perfect crystals, from plane-wave PAW DFT in our DFT code, in r²SCAN, PBEsol and LAK (the meta-GGA of Lebeda, Aschebrock and Kümmel), all on one structure. The junction's potential comes from a slab of 385 atoms, with about 15 Å or more of each crystal, k-points that span 38 Å or more, a Gaussian smearing of 0.1 eV and no search for lower electronic states. Each crystal's potential comes from a bulk run of its own. The plane waves fade out smoothly around 570 eV in r²SCAN, 510 eV in PBEsol and 570 eV in LAK. The conductance per area, G, is averaged over the electrons' energies at 300 K, with the atoms at rest, and is summed over 62 inequivalent k-points in r²SCAN, on a fixed mesh of 12×10. With G₁ and G₂ the perfect crystals' ballistic conductances, the specific resistance is 1/G − (1/G₁ + 1/G₂)/2, a formula that takes the arriving electrons' directions to be randomised. 1 fΩ m² is 10⁻¹⁵ Ω m². The junction is one boundary of the periodic cell, cut midway to the next on each side, and not relaxed again. The program's second, refined self-consistent run was left out.", "structure_found_by": "The clean boundary is the lowest that r²SCAN relaxed after a search on learned potentials. Each of its repeats was given 8 guests. 2 independent searches, and one more from their best, made 2,981 trials on the learned NEP89 and PET-MAD-XS, many with annealing, that varied the guests' places and the host's atoms. The learned PET-MAD ranked the best, and another learned potential annealed the lowest again. r²SCAN relaxed 9 candidates, and this is the lowest that ended soundly, as the relaxation's mesh ranked them. No larger repeat was tried, and the search kept the boundary to a layer about 10 Å thick. The host could rebuild, so the added resistance includes any change of the host's own form, and the segregation energy any gain that the clean boundary's search had missed.", "tests": "For three lone O and C atoms at such boundaries in Ru and Cu, finer meshes at the boundary changed the segregation energy by at most 0.025 eV (2.5%). A finer sum over k-points, with 15 Å of each crystal in place of 11, changed the added resistance by at most 3% of itself. Thicker grains weren't tested with a guest. Without one, grains about 1.7 times as thick changed the resistance by 7% in MoSi2, by 4% in Cu and by under 2% in seven other conductors. On 15 ordered grain boundaries in 11 conductors, 25 Å of each crystal in the slab changed the resistance by at most 0.5%. As a second code, SIESTA with TBtrans repeated 21 of our smaller general boundaries and faults in PBEsol, on the same structures and by the same formula. Of those, 9 had guests, and all were drawn at random. Our DFT code's whole resistance differed from SIESTA's by a median 0.9%, and by at most 19%.", "lab_check": "We found no usable measurement of what a known amount of an impurity adds to a boundary's resistance. On elemental metals' clean boundaries this method missed its lab check, as in earlier studies, since real polycrystals resisted up to several times as much. These energies haven't been compared with measurements.", "geometry": {"chosen": "At random, from the boundaries with unlike planes on the two sides that fit a small periodic cell, are turned by over 15° and lie over 10° from a symmetric one, leaving out those near Σ3 to Σ11. It stands for a general boundary, but isn't a draw from a real film's.", "lower grain": {"plane": "(3 -4 0)", "along_x": "[4 3 1]"}, "upper grain": {"plane": "(2 -11 10)", "along_x": "[5 0 -1]"}, "disorientation_deg": 52.2, "that_smallest_equivalent_rotation's_axis_from_the_boundary's_normal_deg": 90, "sigma": 75, "largest_strain_of_either_grain_in_the_plane_percent": 0.0, "r²SCAN_lattice_constants_A": [3.576, 3.576, 3.576]}, "doubts": ["Some of these results are doubtful; see the notes after them."], "guests_per_nm2": 8.34, "segregation_energy_eV": {"r²SCAN": -1.61, "PBEsol": -1.55, "RPBE": -1.39}, "resistance": {"r²SCAN": {"specific_resistance_fOhm_m2": 1.18, "conductance_per_fOhm_m2": 0.4917, "perfect_crystal's_ballistic_conductance_per_fOhm_m2": 1.17, "percent_of_channels_reflected": 57.9, "percent_that_must_reflect_for_want_of_a_channel_at_the_same_wavevector_of_this_cell": 3.0, "change_in_the_resistance_on_every_other_k_point_percent": -0.2}, "PBEsol": {"specific_resistance_fOhm_m2": 1.13, "conductance_per_fOhm_m2": 0.5042, "perfect_crystal's_ballistic_conductance_per_fOhm_m2": 1.17, "percent_of_channels_reflected": 56.9, "percent_that_must_reflect_for_want_of_a_channel_at_the_same_wavevector_of_this_cell": 3.0, "change_in_the_resistance_on_every_other_k_point_percent": -0.2}, "LAK": {"specific_resistance_fOhm_m2": 1.2, "conductance_per_fOhm_m2": 0.4853, "perfect_crystal's_ballistic_conductance_per_fOhm_m2": 1.17, "percent_of_channels_reflected": 58.4, "percent_that_must_reflect_for_want_of_a_channel_at_the_same_wavevector_of_this_cell": 3.0, "change_in_the_resistance_on_every_other_k_point_percent": -0.2}}, "its_range_across_methods_as_percent_of_their_mean": 6.4, "resistivity_that_one_such_boundary_across_a_line_every_10_nm_would_add_uOhm_cm": {"r²SCAN": 11.8, "PBEsol": 11.3, "LAK": 12.0}, "the_clean_boundary": {"r²SCAN_energy_J_m2": 0.93, "specific_resistance_fOhm_m2": {"r²SCAN": 0.196, "PBEsol": 0.195, "LAK": 0.202}}, "added_resistance": {"fOhm_m2": {"r²SCAN": 0.982, "PBEsol": 0.933, "LAK": 1.001}, "as_percent_of_the_clean": {"r²SCAN": 501.2, "PBEsol": 478.0, "LAK": 496.1}, "agreement": "Every method has the resistance rise.", "fOhm_m2_on_every_other_k_point": {"r²SCAN": 0.977, "PBEsol": 0.928, "LAK": 0.997}}, "the_boundary": {"about": "In r²SCAN, against the perfect crystal with as many atoms. An atom is disturbed if its dozen or so nearest neighbours lie, as a root mean square, over 0.25 Å from their places on either side. Those counts, the distances and the holes are of the host's atoms alone. A guest's neighbours reach to 1.25 times its shortest bond to another element, allowing for the atoms' sizes.", "guests": [{"height_over_the_boundary's_plane_A": 0.1, "neighbours_A": [["Cu", 1.98], ["Cu", 2.03], ["Cu", 2.09]], "Voronoi_volume_A3": 12.4, "Bader_charge_e": -0.72}, {"height_over_the_boundary's_plane_A": -0.4, "neighbours_A": [["Cu", 2.02], ["Cu", 2.08], ["Cu", 2.12], ["Cu", 2.3]], "Voronoi_volume_A3": 11.2, "Bader_charge_e": -0.74}, {"height_over_the_boundary's_plane_A": 0.4, "neighbours_A": [["Cu", 2.0], ["Cu", 2.02], ["Cu", 2.25]], "Voronoi_volume_A3": 12.0, "Bader_charge_e": -0.74}, {"height_over_the_boundary's_plane_A": 0.1, "neighbours_A": [["Cu", 2.02], ["Cu", 2.05], ["Cu", 2.09], ["Cu", 2.45]], "Voronoi_volume_A3": 11.6, "Bader_charge_e": -0.73}, {"height_over_the_boundary's_plane_A": -0.4, "neighbours_A": [["Cu", 2.04], ["Cu", 2.09], ["Cu", 2.24], ["Cu", 2.36], ["Cu", 2.42]], "Voronoi_volume_A3": 11.6, "Bader_charge_e": -0.75}, {"height_over_the_boundary's_plane_A": 0.6, "neighbours_A": [["Cu", 2.01], ["Cu", 2.1], ["Cu", 2.11]], "Voronoi_volume_A3": 11.8, "Bader_charge_e": -0.73}, {"height_over_the_boundary's_plane_A": 0.7, "neighbours_A": [["Cu", 2.0], ["Cu", 2.02], ["Cu", 2.08]], "Voronoi_volume_A3": 12.5, "Bader_charge_e": -0.73}, {"height_over_the_boundary's_plane_A": -0.5, "neighbours_A": [["Cu", 1.96], ["Cu", 2.05], ["Cu", 2.08]], "Voronoi_volume_A3": 12.8, "Bader_charge_e": -0.73}], "the_guest_in_the_bulk": {"sort": "in an atom's place", "neighbours_A": [["Cu", 2.24], ["Cu", 2.27], ["Cu", 2.28], ["Cu", 2.55], ["Cu", 2.57], ["Cu", 2.58], ["Cu", 2.6], ["Cu", 2.61], ["Cu", 2.62]], "Voronoi_volume_A3": 11.7, "Bader_charge_e": -0.76}, "host's_atoms_gained_by_each_repeat": -1, "with_the_guests": {"repeat's_area_A2": 95.9, "excess_volume_A3_per_A2": 1.12, "disturbed_atoms_per_nm2": 41.7, "thickness_of_their_layer_A": 7.0, "change_in_pairs_within_3.05_A_per_nm2": {"Cu–Cu": -42.8}, "shortest_distances_A": {"Cu–Cu": {"here": 2.35, "in_the_bulk": 2.53}}, "roomiest_hole's_distance_to_its_atoms_A": {"here": 2.72, "in_the_bulk": 1.79}}, "clean": {"repeat's_area_A2": 95.9, "excess_volume_A3_per_A2": 0.21, "disturbed_atoms_per_nm2": 38.6, "thickness_of_their_layer_A": 5.9, "change_in_pairs_within_3.05_A_per_nm2": {"Cu–Cu": -10.4}, "shortest_distances_A": {"Cu–Cu": {"here": 2.29, "in_the_bulk": 2.53}}, "roomiest_hole's_distance_to_its_atoms_A": {"here": 2.0, "in_the_bulk": 1.79}}}, "structure": {"repeat_in_the_plane_A": [[9.1162, 0.0, 0.0], [2.1037, 10.5187, 0.0]], "lower_crystal": {"fills_the_heights_below_A": -0.179, "vectors_A": [[0.7012, 3.5062, 0.0], [-8.415, 3.5062, 0.0], [-2.4544, 0.4909, 0.3576]], "atoms_A": [["Cu", -7.714, 7.012, 0.0]]}, "atoms_between_A": [["Cu", 0.698, 3.5, -0.003], ["Cu", 0.0, 0.0, 0.0], ["Cu", 1.406, 7.019, 0.003], ["Cu", 6.657, 0.491, 0.351], ["Cu", 8.062, 7.508, 0.356], ["Cu", 7.357, 3.993, 0.355], ["Cu", 4.205, 0.982, 0.702], ["Cu", 4.906, 4.487, 0.71], ["Cu", 5.61, 7.997, 0.714], ["Cu", 3.156, 8.494, 1.061], ["Cu", 1.752, 1.467, 1.077], ["Cu", 2.452, 4.977, 1.081], ["Cu", 9.105, 5.473, 1.406], ["Cu", 9.815, 8.983, 1.425], ["Cu", 8.409, 1.957, 1.442], ["Cu", 6.658, 5.962, 1.8], ["Cu", 5.953, 2.449, 1.799], ["Cu", 7.36, 9.472, 1.802], ["Cu", 4.206, 6.454, 2.144], ["Cu", 3.5, 2.941, 2.154], ["Cu", 4.907, 9.963, 2.154], ["Cu", 1.037, 3.427, 2.479], ["Cu", 1.753, 6.95, 2.483], ["Cu", 2.45, 10.452, 2.512], ["Cu", 7.006, 0.421, 2.854], ["Cu", 7.693, 3.919, 2.855], ["Cu", 8.403, 7.448, 2.862], ["Cu", 4.545, 0.917, 3.202], ["Cu", 5.249, 4.41, 3.215], ["Cu", 5.96, 7.933, 3.222], ["Cu", 3.507, 8.431, 3.564], ["Cu", 2.799, 4.899, 3.57], ["Cu", 2.092, 1.404, 3.587], ["Cu", 9.438, 5.406, 3.852], ["Cu", 10.167, 8.909, 3.921], ["Cu", 8.754, 1.892, 3.959], ["Cu", 6.303, 2.365, 4.315], ["Cu", 7.002, 5.903, 4.316], ["Cu", 7.714, 9.424, 4.319], ["Cu", 4.557, 6.387, 4.628], ["Cu", 5.24, 9.891, 4.665], ["Cu", 3.837, 2.87, 4.693], ["Cu", 2.12, 6.879, 4.948], ["Cu", 1.377, 3.385, 4.973], ["Cu", 2.779, 10.381, 5.052], ["Cu", 8.025, 3.871, 5.365], ["Cu", 8.745, 7.418, 5.378], ["Cu", 7.367, 0.336, 5.379], ["Cu", 4.882, 0.832, 5.71], ["Cu", 5.596, 4.32, 5.714], ["Cu", 6.321, 7.898, 5.736], ["Cu", 2.409, 1.359, 6.044], ["Cu", 3.141, 4.84, 6.078], ["Cu", 3.823, 8.342, 6.106], ["Cu", 9.781, 5.398, 6.216], ["Cu", 9.075, 1.842, 6.405], ["Cu", 10.494, 8.793, 6.421], ["Cu", 6.615, 2.26, 6.781], ["Cu", 8.067, 9.356, 6.823], ["Cu", 7.409, 5.847, 6.827], ["Cu", 4.935, 6.34, 7.058], ["Cu", 5.539, 9.793, 7.127], ["Cu", 4.221, 2.749, 7.2], ["Cu", 2.325, 6.745, 7.444], ["Cu", 2.977, 10.178, 7.544], ["Cu", 9.106, 7.192, 8.014], ["F", 9.259, 2.873, 8.064], ["Cu", 5.991, 4.351, 8.104], ["F", 2.659, 3.778, 8.124], ["F", 2.332, 1.019, 8.138], ["Cu", 6.574, 7.77, 8.277], ["Cu", 9.632, 4.837, 8.495], ["Cu", 3.948, 7.987, 8.649], ["F", 8.983, 9.553, 8.65], ["F", 6.963, 1.708, 8.653], ["F", 6.506, 9.931, 8.892], ["Cu", 3.929, 5.4, 9.002], ["F", 4.452, 2.133, 9.1], ["F", 0.057, 0.244, 9.275], ["Cu", 7.508, 5.794, 9.379], ["Cu", 10.766, 8.75, 9.393], ["Cu", 7.853, 3.308, 9.529], ["Cu", 1.837, 6.41, 9.85], ["Cu", 2.719, 1.425, 10.079], ["Cu", 2.232, 3.894, 10.116], ["Cu", 5.139, 9.393, 10.243], ["Cu", 5.438, 6.866, 10.294], ["Cu", 5.993, 1.865, 10.494], ["Cu", 5.739, 4.406, 10.522], ["Cu", 8.467, 9.886, 10.579], ["Cu", 8.865, 7.385, 10.704], ["Cu", 9.224, 4.87, 10.953], ["Cu", 3.001, 10.454, 11.091], ["Cu", 0.523, 2.397, 11.094], ["Cu", 3.316, 7.943, 11.141], ["Cu", 3.641, 5.438, 11.444], ["Cu", 3.995, 2.944, 11.608], ["Cu", 4.365, 0.412, 11.7], ["Cu", 6.822, 8.392, 11.731], ["Cu", 7.161, 5.931, 11.89], ["Cu", 7.482, 3.396, 11.973], ["Cu", 7.809, 0.926, 12.009], ["Cu", 10.306, 8.94, 12.047], ["Cu", 1.529, 6.45, 12.32], ["Cu", 1.881, 3.948, 12.514], ["Cu", 2.261, 1.437, 12.546], ["Cu", 4.688, 9.461, 12.65], ["Cu", 5.042, 6.973, 12.798], ["Cu", 5.395, 4.471, 12.988], ["Cu", 5.758, 1.96, 13.042], ["Cu", 8.233, 9.956, 13.089], ["Cu", 8.574, 7.468, 13.248], ["Cu", 8.884, 4.961, 13.44], ["Cu", 9.221, 2.452, 13.544], ["Cu", 2.555, 10.484, 13.566], ["Cu", 2.924, 7.984, 13.688], ["Cu", 3.283, 5.492, 13.92], ["Cu", 3.638, 2.987, 14.069], ["Cu", 3.998, 0.488, 14.155], ["Cu", 6.453, 8.519, 14.217], ["Cu", 6.794, 6.011, 14.369], ["Cu", 7.137, 3.503, 14.505], ["Cu", 7.488, 0.989, 14.577], ["Cu", 9.958, 9.007, 14.652], ["Cu", 10.294, 6.502, 14.826], ["Cu", 1.52, 3.997, 14.983], ["Cu", 1.873, 1.505, 15.047], ["Cu", 4.322, 9.533, 15.131], ["Cu", 4.689, 7.041, 15.286], ["Cu", 5.039, 4.539, 15.481], ["Cu", 5.399, 2.032, 15.573], ["Cu", 7.867, 10.05, 15.633], ["Cu", 8.202, 7.545, 15.748]], "upper_crystal": {"fills_the_heights_above_A": 15.844, "vectors_A": [[9.1162, 0.0, 0.0], [2.1037, 10.5187, 0.0], [0.3506, -2.5011, 0.1192]], "atoms_A": [["Cu", 8.191, 7.544, 15.784]]}}, "notes_on_the_results": {"doubts": ["The host has changed its form, which the added resistance includes. With the guests taken out again, r²SCAN relaxes it to 0.53 eV a repeat above the clean form, where it has 0.213 fΩ m² against the clean form's 0.196."]}, "run_times": ["search for the boundary's low forms, on the learned potentials NEP89, PET-MAD-XS and PET-MAD, 3 runs: 4,223 to 4,340 s each on 32 vCPUs (AMD EPYC).", "anneals by molecular dynamics, and relaxations with a learned potential, and not DFT (263 atoms): 683 s on one shared H100.", "r²SCAN relaxation of a form of the boundary, in our DFT code, 9 runs (263 to 265 atoms): 17 to 26 s each on one H100.", "r²SCAN single points of the grains' perfect crystals, in our DFT code, 2 runs (1 atoms): 9 to 13 s each on one H200.", "r²SCAN relaxation of the clean boundary, in our DFT code (249 atoms): 10 s on one H200.", "relaxations of the guest in the perfect crystal's holes, on the learned potential PET-MAD (145 atoms): 173 s on 32 vCPUs (AMD EPYC).", "r²SCAN relaxation of the guest in the perfect crystal, in our DFT code, 3 runs (144 to 145 atoms): 14 to 16 s each on one H200.", "r²SCAN single point of the perfect supercell, in our DFT code, 2 runs (144 atoms): 8 to 85 s each on one H200.", "r²SCAN single point of the guest in the perfect crystal, in our DFT code (144 atoms): 121 s on one H200.", "PBEsol relaxation of the bulk, in our DFT code (1 atoms): 6 s on 16 vCPUs (AMD EPYC).", "PBEsol single point of the guest in the perfect crystal, in our DFT code (144 atoms): 52 s on one H200.", "PBEsol single point of the perfect supercell, in our DFT code (144 atoms): 35 s on one H200.", "RPBE relaxation of the bulk, in our DFT code (1 atoms): 6 s on 16 vCPUs (AMD EPYC).", "RPBE single point of the guest in the perfect crystal, in our DFT code (144 atoms): 65 s on one H200.", "RPBE single point of the perfect supercell, in our DFT code (144 atoms): 41 s on one H200.", "r²SCAN single point of the bicrystal with its guests, in our DFT code (263 atoms): 134 s on one H100.", "PBEsol single point of the bicrystal with its guests, in our DFT code (263 atoms): 47 s on one H100.", "PBEsol single points of the grains' perfect crystals, in our DFT code (1 atoms): 14 s on one H200.", "RPBE single point of the bicrystal with its guests, in our DFT code (263 atoms): 47 s on one H100.", "RPBE single points of the grains' perfect crystals, in our DFT code (1 atoms): 12 s on one H200.", "r²SCAN single point of the bicrystal, in our DFT code (249 atoms): 96 s on one H200.", "PBEsol single point of the bicrystal, in our DFT code (249 atoms): 43 s on one H200.", "RPBE single point of the bicrystal, in our DFT code (249 atoms): 45 s on one H200.", "r²SCAN transmission in our DFT code, 2 runs (377 to 385 atoms): 284 to 292 s each on one H100.", "PBEsol transmission in our DFT code (385 atoms): 244 s on one H100.", "LAK transmission in our DFT code (385 atoms): 298 s on one H100.", "r²SCAN transmission in our DFT code (378 atoms): 254 s on one H200.", "PBEsol transmission in our DFT code (378 atoms): 226 s on one H200.", "LAK transmission in our DFT code (378 atoms): 264 s on one H200.", "r²SCAN relaxation of the boundary with its guests taken out again, in our DFT code (247 atoms): 42 s on one H100."]}